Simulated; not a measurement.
{"film": "CoSi", "face": "CoSi(100)", "precursor": "Co(acac)3", "co_reactants": ["SiH4"], "abbreviations": {"Hacac": "acetylacetone (enol), C5H8O2", "acac": "acetylacetonate, C5H7O2"}, "about": "A calculated cycle of thermal atomic layer deposition (ALD), in growth on one face of the film itself, so it says nothing of nucleation on another material. Its values are calculated, and use a measurement only where they say so. The precursor and the process may never have been tried, and volatility wasn't calculated. * marks an adsorbed species, (g) a gas and (s) a solid. Formulas show which atoms are joined, and no multiple bonds.", "caveat": "In rev-vdW-DF2's tests of this slab with Cl, CO and an adatom, a finer k-mesh than the energies' moved an energy of adsorption by up to 0.008 eV (0.5%), a wider cell (where the site was the same) by 0.005 eV (0.3%), and more held layers by 0.01 eV (0.7%), where the percentages are of those energies' mean size. The clean slab has no moment in rev-vdW-DF2, but r²SCAN+rVV10 has a magnetic state that is 20 meV an atom lower, which isn't used.", "series": ["Thermal ALD on CoSi(100) with SiH4, in which the metal's precursor changes", "Thermal ALD on CoSi(100) from Co(acac)3, in which the co-reactant changes", "Thermal ALD from Co(acac)3 and SiH4, in which the film or its face changes"], "conditions": "Co(acac)3 at 10 Pa for 2 s, then SiH4 at 100 Pa for 10 s, each followed by 5 s in vacuum.", "method": {"slab": "The slab was cut from the crystal at rev-vdW-DF2's lattice (a = 4.419 Å), and is 7.5 Å thick, with its lowest 50% of atoms held and Co and Si outermost. In rev-vdW-DF2 it had the lowest surface energy, by only 1 to 3%, of 29 endings of 6 low-index faces that aren't polar, each in its smallest cell, at chemical potentials midway between those of the film's equilibria with its two neighbouring solids.", "dft": "Plane-wave PAW DFT in our DFT code. Each adsorbed fragment and each step was calculated alone on a slab about 11 to 14 Å wide. Learned potentials proposed poses and paths, and rev-vdW-DF2 gave the structures and the adsorbates' harmonic vibrations. r²SCAN+rVV10, optB88-vdW and RPBE are single points on those. optB88-vdW is close kin to rev-vdW-DF2, so their agreement shows little. RPBE has no dispersion, and can leave a molecule unbound on those structures, which acts as a false barrier to its landing, so its kinetics means little for bulky precursors. r²SCAN+rVV10 would make this slab a magnet, so for states with a moment it ran without spin, and rev-vdW-DF2's change with spin was added. ", "network": "The steps were listed by rule: the loss of each ligand, the scissions of small fragments, chosen transfers of H and of ligands, and the ways to volatile products. A step outside that list may be faster. A metal complex or silane that any of our cycles doses is taken only in the pose in which it lands, even where a step makes it on the face. Some have a form that is lower by 0.2 to about 2 eV, so such a step can be far too slow. A larger ligand breaks down only by the one or two routes that a rough search with the learned potential PET-MAD found easiest, and takes H in one order. That choice matters: for one Ru precursor, adding other cycles' carbon fragments cut the growth 7 to 600 times, and the precursor's own deposition thousands of times.", "rates": "Harmonic transition-state theory, on the adsorbates' own modes less a saddle's lowest, with those under 50 cm⁻¹ raised to that, and ideal gases with their full entropy. There's no tunnelling, and equivalent paths count once. Diffusion and a molecule's landing in its adsorbed state are assumed to have no barrier. An atom joins or leaves a solid, with no barrier, as a bare adatom. On a flat face a lone one usually lies well above the solid, so the last ligand may leave more easily at a real step or island. A metal atom can also do so with one of the face's O, as at a kink, and in a further run with one halogen. Either can give etching, which may or may not be real. Where DFT's layers of a compound film's own elements, or of Al or Zn, gather into islands, atoms also pass straight between those and the solids, which can speed etching as well as growth, though a step's values are a lone adatom's. Other atoms first have to leave theirs.", "simulation": "Our own mean-field rate equations, with 15 sites a nm² and nothing fitted to measurements, ran from the clean face for up to 100 cycles. Residues can go on building up for thousands, so even a growth that isn't marked as still changing may later fall, or stop. By-products never return, one with a metal, Si or B but no C or H leaves no faster than its vapour pressure in that functional allows (where it isn't also a reactant, and the calculated solids and 100 Pa of O2 can make it up; RPBE's is often many powers of ten above the others', and can give false etching), and the face keeps its structure. In a cycle, residues stay on top and block the face, and a solid that their chemical potentials favour is only noted. The precursor was also run by itself, on the steps that all its cycles on this face share, and once more with its metal's carbides, nitrides, oxides and phosphides free to grow and one atomic layer of the film within reach. Any carbon of its own can also become graphite, with no barrier, in a third such run, and in no other. In those three its own O, and its N except on a nitride, are crowded as its other fragments are. No other solid has a surface of its own, so the model can miss the growth of an oxide that ends a real window. The cycles ended sooner only where they repeated exactly, or were very slow to integrate. Any others are marked as still changing if their deposit varied by over 5% plus 0.005 atoms a nm² in the last 30, unless they swing. A swing's mean can depend on the time steps. The metal and each calculated compound of the film's two elements can grow, with no barrier to nucleation or to mixing, though a bare metal atom reaches a compound only through its pure solid, and one atomic layer of the earlier film can react in each cycle, or in the whole of a reactant's run by itself. Many windows rest on that depth. Si or B that nothing takes up stays adsorbed, so its dose limits itself by assumption. Bare foreign adatoms that are under 1e-20 a site name no solid, unless the face also holds islands of them, or bare carbon chains.", "crowding": "A fragment's binding weakens as in DFT's layers of it, or of one with the same two or more atoms other than H, and steeply beyond the densest, which a small cell can make too sharp for a large ligand. Any other, and NH3, is raised by the layer's spreading pressure times its van der Waals footprint, and if it's volatile by at most its binding. Any attraction in DFT's layers is left out, unless single atoms gather into islands. A gas with a calculated vapour pressure counts as volatile above 1e-4 Pa, a sharp switch that can itself start or stop the growth. Only this cycle's own layers lend their curves, so another cycle on this face may crowd the same fragment differently. A molecule that may lie on top of the layer takes almost no room, so one that evaporates slowly can pile up past a layer. A metal complex's saddle is raised as its reactants are, and any other by the mean of its two sides. There are no hydrogen bonds between unlike species, so NH3 and H2O are hindered too much. In 5678 of our rev-vdW-DF2 calculations of a fragment or a saddle in a layer of another, made after this rule was chosen, the mean rise was 0.52 eV, and 0.80 eV by this rule, whose mean error was 0.50 eV (77% of the rises' mean size). 40% of those layers were of O, CO, Cl or F, and 75% on pure metals. A full layer can jam, since a step's products need their whole size in it, which can give a false lack of growth. Growth can be very sensitive to those sizes: making one residue 7% smaller cut one cycle's a hundredfold, and giving fragments that differ only in H their own sizes, in place of one, moved some onsets by over 200 K, in several functionals alike. The model also assumes that H crowds only H, that bare metal atoms crowd only each other, that a co-reactant's own O, N, halogen, Si, B, Al or Zn species crowd only each other (but for O beside a halide or oxide precursor), and that all the rest crowd each other. In DFT's layers those groups do crowd each other. The assumption stands in for a real layer's defects and for reactions on top of it, so the groups' amounts can add up to more than a real face holds. One further run has a single group. Where a layer was calculated in two cells, and its lone fragment binds more strongly in the wider one than in the narrower, that gain is left out, as is any smaller repulsion."}, "checks_against_measurements": ["This model missed our pass mark against published processes (70% of each outcome right, and temperatures within 50 K, better than guessing their median and 75% in order). So did an earlier version, whose cases guided its changes. It ran at its own doses, on flat faces, and is fitted to no case, but wasn't built blind to any. Growth counted, self-limited or not, at any temperature that the paper tried, unless one foreign solid stayed favoured. The figures are rev-vdW-DF2's. Its new cases are too few for a pass. Of 6 processes that grew the metal, it grew it in 3, but all of those are just old cases with one more dose. In 6 that grew an oxide or a nitride, it grew no metal, but nothing else either. For 7 precursors, its temperatures of decomposition were a mean 219 K from the published ones (42% of the absolute temperature; +162 K with its sign), or 120 K (23%; +40 K) if their carbon can become graphite, against 85 K for guessing their median. Many of the published ones are only upper bounds, and one is disputed. On the old cases, which are no test of the changes, it grew the metal in 19 of the 24 that did (RPBE in 4, and rev-vdW-DF2 in 2 if every adsorbate crowds every other), and wrongly in 3 of the 11 that didn't. It was off by 78 K (16%; +58 K) in 18 lowest reported temperatures of growth, against 47 K for guessing, and by 267 K (50%; +255 K) in 8 of decomposition, or 126 K (24%; +37 K) with graphite, against 86 K. Temperatures outside 50 to 650 °C count as those ends, and without graphite 9 of the 15 precursors didn't decompose below 650 °C. Most of the processes that grew the metal burn the ligands of Ru, Rh or Ir, and none confirms the model's growth from a chloride, or of a silicide or an aluminide.", "Against the tabulated enthalpies of 26 whole reactions of 12 precursors (halides, carbonyls and RuO₄), for each molecule of precursor, the mean absolute error was 1.57 eV (47% of the mean size) in rev-vdW-DF2, 1.59 (47%) in r²SCAN+rVV10, 1.94 (57%) in optB88-vdW and 1.76 (52%) in RPBE. Every one was too far uphill in every method, so the methods' spread doesn't show this error. VASP repeated three of them in all but RPBE, and was a further 0.05 to 0.36 eV uphill (2% to 13% of the error). In rev-vdW-DF2, 93 differences between them of over 0.3 eV (5.1 on average) were 15% off, and 95% had the right sign. So rev-vdW-DF2 missed our pass mark (0.5 eV and 15%). For 3 that burn two precursors' ligands, the mean absolute error was 5.53 eV (8.9% of the mean size) in rev-vdW-DF2, 4.46 (7.1%) in r²SCAN+rVV10, 5.67 (9.1%) in optB88-vdW and 4.88 (7.8%) in RPBE. So rev-vdW-DF2 missed our pass mark (the same).", "Against 15 barriers of small molecules on Ru, Rh, Ir and NiAl, derived from measurements (three are those of functionals that match molecular beams, one of them RPBE), the mean absolute error was 0.41 eV (46% of the mean size) in rev-vdW-DF2, 0.50 (55%) in r²SCAN+rVV10, 0.35 (39%) in optB88-vdW and 0.16 (18%) in RPBE. On average rev-vdW-DF2 put the 7 from the gas 0.56 eV (77%) too low, the 5 splittings on the surface 0.29 eV (31%) too low and the 3 recombinations 0.28 eV (22%) too high. In rev-vdW-DF2, 29 differences between them of over 0.2 eV (0.87 on average) were 58% off, and 86% had the right sign. So rev-vdW-DF2 missed our pass mark (0.2 eV and 25%, with differences under 50% off and 85% right in sign). RPBE met it. Trends between faces are barely tested. No measured case had a halogen, a precursor or a large ligand, or was on Mo or a silicide.", "Against 9 binding energies of H, O and small molecules on Ru, Rh and Ir, derived from measurements, the mean absolute error was 0.33 eV (29% of the mean size) in rev-vdW-DF2, 0.49 (43%) in r²SCAN+rVV10, 0.33 (29%) in optB88-vdW and 0.29 (25%) in RPBE. In rev-vdW-DF2, all of them were too strong. RPBE's error is mostly that of NH₃ and two alkanes, which it binds too weakly or not at all. In rev-vdW-DF2, 7 differences between them of over 0.2 eV (0.61 on average) were 25% off, and 100% had the right sign. So rev-vdW-DF2 missed our pass mark (0.2 eV and 25%, with differences under 50% off and 85% right in sign). Trends between faces are barely tested. No measured case had a halogen, a precursor or a large ligand, or was on Mo or a compound."], "this_network": {"fragments": 66, "steps": {"with a saddle": 95, "with no saddle on their lowest proposed path": 1}, "layers": 15}, "how_steps_are_given": "Each functional's list is the reaction energy and the barrier (electronic, in eV), and log10 of the rate constant per second at 200, 300 and 400 °C. All are for the bare face, and count from reactants that lie apart, so crowding changes them. A rate is the constant times each reactant's coverage, and a landing's is for one site at its dose's pressure. The bonds and the prefactor are rev-vdW-DF2's, and the prefactor goes with the electronic barrier at 300 °C. The lists of fastest steps rank only scissions, chosen transfers and desorption, and not additions or most other reverse steps, which may be faster.", "cycle": {"simulation": "rev-vdW-DF2's at 400 °C", "outcome": "no growth of CoSi, with solid SiC favoured", "route": "A closed route for one unit of film, which doesn't run at any useful rate. It's pieced together from the commonest steps in any of that simulation's cycles, with a preference for taking up a co-reactant and for ordinary by-products.", "net": {"reaction": "Co(acac)3(g) + SiH4(g) → CoSi(s) + 9/2 C2H4(g) + 6 CO(g) + 7/2 H2(g)", "electronic energy, and free energy at 200, 300 and 400 °C with each gas at 1 bar, in eV": {"rev-vdW-DF2": [9.75, -0.15, -1.97, -3.77], "r²SCAN+rVV10": [11.31, 1.41, -0.4, -2.2], "optB88-vdW": [9.75, -0.15, -1.97, -3.77], "RPBE": [6.98, -2.92, -4.74, -6.54]}, "agreement": "The functionals agree on the sign at 300 °C, where they differ by up to 4.34 eV, or 191% of its mean size.", "by_other_methods": {"about": "Enthalpy at 298 K, partly from measurement. The gases and the solid's free atoms are in each method, in Gaussians, with rev-vdW-DF2's vibrations. The atoms condense by their elements' measured enthalpies of sublimation (CRC Handbook, 2000), and a compound forms from its elements in rev-vdW-DF2. It has no spin–orbit coupling, whose lowering of a heavy atom would put deposition further downhill. No rate or simulation uses it. Against the tabulated enthalpies of 12 reductions of gaseous halides and oxides by H₂, the mean absolute error was 0.46 eV (20% of the mean size) in ωB97M-V, 0.55 (23%) in ωB97M(2) and 0.35 (15%) in CCSD(T). So ωB97M-V missed our pass mark (0.5 eV and 15%). On the 26 reactions by which the slabs' methods were checked, the mean absolute error was 0.72 eV (21% of the mean size) in ωB97M-V, 0.85 (25%) in ωB97M(2) and 0.32 (9.4%) in CCSD(T). On the 3 that burn ligands, the mean absolute error was 1.68 eV (2.7% of the mean size) in ωB97M-V, 1.68 (2.7%) in ωB97M(2) and 0.32 (2.1%) in CCSD(T) (on the 1 that gave a value). No scored case had Rh or Ir. The double hybrid ωB97M(2) can break down on Ni and Co complexes: it gives 4.0 eV for Ni(CO)4 → Ni + 4 CO, over twice CCSD(T)'s 1.9. No scored case had Co.", "enthalpy_at_25_°C_eV": {"ωB97M-V": 6.3, "ωB97M(2)": 7.04}}}, "doses": [{"dose": "Co(acac)3", "sum": "Co(acac)3(g) + 19/2 C2* + Si* → CoSi(s) + 6 CO(g) + 7/2 H2(g) + 14 CHC*", "steps": [{"step": "Co(acac)3(g) → Co(acac)3*", "rev-vdW-DF2": [-2.16, 0.0, 3.6, 3.6, 3.6], "r²SCAN+rVV10": [-2.54, 0.0, 3.6, 3.6, 3.6], "optB88-vdW": [-2.31, 0.0, 3.6, 3.6, 3.6], "RPBE": [0.79, 0.79, -13.1, -11.6, -10.5]}, {"step": "Co(acac)3* → Co(acac)2* + acac*", "note": "Its lowest proposed path only rose, with no saddle, so the barrier is a lower bound for that path.", "rev-vdW-DF2": [-1.73, 0.87, 4.6, 6.2, 7.3], "r²SCAN+rVV10": [-1.53, 1.0, 3.2, 4.8], "optB88-vdW": [-1.61, 0.84, 5.0, 6.5, 7.6], "RPBE": [-1.17, 0.48, 8.8, 9.6, 10.3], "log10_prefactor": 13.9}, {"step": "Co(acac)2* → Co(acac)* + acac*", "note": "Its top is the highest of several saddles.", "rev-vdW-DF2": [-0.65, 6.2, 7.6, 8.6], "r²SCAN+rVV10": [-0.54, 4.1, 5.8, 7.1], "optB88-vdW": [-0.44, 0.79, 6.0, 7.4, 8.4], "RPBE": [-0.45, 0.57, 8.4, 9.4, 10.1], "bonds_at_the_saddle": "Co–O 1.94 Å", "log10_prefactor": 14.4}, {"step": "Co(acac)* → Co(CH3C(O)CHC(CH2)O)* + H*", "rev-vdW-DF2": [0.19, 0.84, 4.6, 6.0, 7.0], "r²SCAN+rVV10": [0.05, 5.4, 6.7, 7.5], "optB88-vdW": [0.21, 0.94, 3.5, 5.1, 6.2], "RPBE": [0.17, 0.91, 3.9, 5.4, 6.5], "bonds_at_the_saddle": "C–H 1.56 Å", "log10_prefactor": 13.4}, {"step": "Co(CH3C(O)CHC(CH2)O)* → Co* + CH3C(O)CHC(CH2)O*", "note": "Its top is the highest of several saddles.", "rev-vdW-DF2": [0.41, 1.26, 0.2, 2.5, 4.1], "r²SCAN+rVV10": [0.66, -1.8, 0.9, 2.8], "optB88-vdW": [0.38, 1.21, 0.7, 2.9, 4.5], "RPBE": [0.42, 1.16, 1.2, 3.4, 4.9], "bonds_at_the_saddle": "Co–O 2.04 Å", "log10_prefactor": 13.6}, {"step": "acac* → CH3C(O)CHC(CH2)O* + H*", "times": "2", "rev-vdW-DF2": [0.12, 0.68, 6.4, 7.5, 8.3], "r²SCAN+rVV10": [0.13, 0.69, 6.2, 7.4, 8.2], "optB88-vdW": [0.09, 0.71, 6.0, 7.2, 8.0], "RPBE": [0.13, 0.69, 6.3, 7.4, 8.2], "bonds_at_the_saddle": "C–H 1.59 Å", "log10_prefactor": 13.5}, {"step": "CH3C(O)CHC(CH2)O* → CH3CCHC(CH2)O* + O*", "times": "3", "rev-vdW-DF2": [0.04, 1.34, -0.7, 1.7, 3.4], "r²SCAN+rVV10": [0.09, 1.43, -1.6, 0.9, 2.7], "optB88-vdW": [0.05, 1.38, -1.1, 1.3, 3.1], "RPBE": [0.27, 1.45, -1.9, 0.7, 2.5], "bonds_at_the_saddle": "C–O 1.98 Å", "log10_prefactor": 13.5}, {"step": "CH3CCHC(CH2)O* → CH3CCHCCH2* + O*", "times": "3", "rev-vdW-DF2": [-0.41, 0.87, 3.6, 5.2, 6.3], "r²SCAN+rVV10": [-0.64, 0.83, 4.1, 5.6, 6.6], "optB88-vdW": [-0.36, 0.91, 3.2, 4.9, 6.0], "RPBE": [-0.29, 1.15, 0.6, 2.7, 4.2], "bonds_at_the_saddle": "C–O 1.98 Å", "log10_prefactor": 12.9}, {"step": "CH3CCHCCH2* → CH3CCHCCH* + H*", "times": "3", "rev-vdW-DF2": [-0.08, 0.29, 10.8, 11.2, 11.5], "r²SCAN+rVV10": [-0.09, 0.31, 10.7, 11.1, 11.4], "optB88-vdW": [-0.06, 0.34, 10.4, 10.9, 11.2], "RPBE": [-0.07, 0.31, 10.7, 11.1, 11.4], "bonds_at_the_saddle": "C–H 1.61 Å", "log10_prefactor": 13.8}, {"step": "CH3CCHCCH* → CH2CCHCCH* + H*", "times": "3", "rev-vdW-DF2": [0.55, 0.9, 4.4, 5.9, 6.9], "r²SCAN+rVV10": [0.58, 0.93, 4.1, 5.6, 6.7], "optB88-vdW": [0.54, 0.93, 4.1, 5.7, 6.8], "RPBE": [0.65, 1.03, 3.1, 4.8, 6.0], "bonds_at_the_saddle": "C–H 1.84 Å", "log10_prefactor": 13.8}, {"step": "CH2CCHCCH* → CH2CCHC* + CH*", "times": "3", "rev-vdW-DF2": [0.71, 1.63, -3.7, -0.7, 1.4], "r²SCAN+rVV10": [0.66, 1.76, -5.0, -1.9, 0.4], "optB88-vdW": [0.7, 1.63, -3.7, -0.7, 1.4], "RPBE": [0.8, 1.75, -5.0, -1.8, 0.4], "bonds_at_the_saddle": "C–C 2.13 Å", "log10_prefactor": 13.6}, {"step": "CH2CCHC* → CH2CCC* + H*", "times": "3", "rev-vdW-DF2": [0.64, 1.16, 2.1, 4.0, 5.4], "r²SCAN+rVV10": [0.57, 1.14, 2.4, 4.3, 5.6], "optB88-vdW": [0.7, 1.24, 1.3, 3.4, 4.9], "RPBE": [0.78, 1.36, 0.0, 2.3, 4.0], "bonds_at_the_saddle": "C–H 1.81 Å", "log10_prefactor": 14.3}, {"step": "CH2CCC* → CH2C* + C2*", "times": "3", "rev-vdW-DF2": [0.65, 1.21, 0.8, 3.0, 4.5], "r²SCAN+rVV10": [0.55, 1.18, 1.1, 3.2, 4.7], "optB88-vdW": [0.63, 1.23, 0.6, 2.8, 4.4], "RPBE": [0.63, 1.29, 0.0, 2.3, 3.9], "bonds_at_the_saddle": "C–C 2.05 Å", "log10_prefactor": 13.6}, {"step": "CH2C* → CHC* + H*", "times": "3", "rev-vdW-DF2": [0.65, 0.84, 5.5, 6.8, 7.7], "r²SCAN+rVV10": [0.64, 0.85, 5.3, 6.6, 7.6], "optB88-vdW": [0.62, 0.92, 4.5, 6.0, 7.1], "RPBE": [0.52, 1.0, 3.7, 5.4, 6.5], "bonds_at_the_saddle": "C–H 1.78 Å", "log10_prefactor": 14.1}, {"step": "C2* → 2 C*", "times": "3/2", "rev-vdW-DF2": [1.18, 2.15, -9.6, -5.6, -2.9], "r²SCAN+rVV10": [1.43, 2.37, -11.9, -7.6, -4.5], "optB88-vdW": [1.04, 2.1, -9.0, -5.2, -2.5], "RPBE": [1.65, 2.48, -13.2, -8.6, -5.4], "bonds_at_the_saddle": "C–C 2.12 Å", "log10_prefactor": 13.3}, {"step": "CH* + O* → HCO*", "times": "3", "rev-vdW-DF2": [0.41, 1.23, 0.2, 2.5, 4.1], "r²SCAN+rVV10": [0.56, 1.32, -0.8, 1.6, 3.3], "optB88-vdW": [0.47, 1.32, -0.8, 1.6, 3.3], "RPBE": [0.11, 1.05, 2.1, 4.0, 5.4], "bonds_at_the_saddle": "C–O 1.89 Å", "log10_prefactor": 13.3}, {"step": "HCO* → CO* + H*", "times": "3", "rev-vdW-DF2": [-0.78, 0.49, 8.7, 9.6, 10.2], "r²SCAN+rVV10": [-0.82, 0.61, 7.5, 8.6, 9.4], "optB88-vdW": [0.47, 9.0, 9.8, 10.4], "RPBE": [-0.9, 0.36, 10.1, 10.7, 11.2], "bonds_at_the_saddle": "C–H 1.13 Å", "log10_prefactor": 13.9}, {"step": "C2* + H* → CHC*", "times": "11", "rev-vdW-DF2": [-0.45, 0.38, 9.4, 10.1, 10.6], "r²SCAN+rVV10": [-0.34, 0.38, 9.4, 10.1, 10.6], "optB88-vdW": [-0.58, 0.42, 9.0, 9.8, 10.3], "RPBE": [-0.64, 0.43, 8.8, 9.6, 10.2], "bonds_at_the_saddle": "C–H 1.66 Å", "log10_prefactor": 13.4}, {"step": "C* + O* → CO*", "times": "3", "rev-vdW-DF2": [-1.45, 1.29, -0.3, 2.1, 3.7], "r²SCAN+rVV10": [-1.52, 1.33, -0.7, 1.8, 3.5], "optB88-vdW": [-1.36, 1.43, -1.8, 0.9, 2.7], "RPBE": [-2.04, 0.99, 2.9, 4.7, 6.0], "bonds_at_the_saddle": "C–O 1.86 Å", "log10_prefactor": 13.4}, {"step": "CO* → CO(g)", "times": "6", "rev-vdW-DF2": [2.08, 2.08, -5.6, -1.9, 0.6], "r²SCAN+rVV10": [2.26, 2.26, -7.5, -3.5, -0.7], "optB88-vdW": [2.04, 2.04, -5.2, -1.6, 0.9], "RPBE": [1.72, 1.72, -1.7, 1.3, 3.4], "log10_prefactor": 16.4}, {"step": "2 H* → H2*", "times": "7/2", "rev-vdW-DF2": [-0.21, 0.22, 11.6, 12.0, 12.3], "r²SCAN+rVV10": [-0.26, 0.16, 12.2, 12.5, 12.7], "optB88-vdW": [-0.2, 0.26, 11.1, 11.6, 11.9], "RPBE": [-0.21, 0.26, 11.1, 11.6, 11.9], "bonds_at_the_saddle": "H–H 1.97 Å", "log10_prefactor": 13.9}, {"step": "H2* → H2(g)", "times": "7/2", "rev-vdW-DF2": [0.66, 0.66, 8.5, 9.6, 10.3], "r²SCAN+rVV10": [0.83, 0.83, 6.6, 8.0, 9.0], "optB88-vdW": [0.59, 0.59, 9.2, 10.2, 10.8], "RPBE": [0.44, 0.44, 10.8, 11.5, 11.9], "log10_prefactor": 15.3}, {"step": "Co* → Co(s)", "note": "r²SCAN+rVV10's energy is left out, since the adatom's borrowed change with spin wouldn't cancel against the solid's own. That functional's simulation still uses it.", "reaction_energy_eV": {"rev-vdW-DF2": -1.12, "optB88-vdW": -1.08, "RPBE": -0.96}}, {"step": "3 Co(s) + Si* → Co3Si(s)", "times": "1/3", "reaction_energy_eV": {"rev-vdW-DF2": -0.99, "r²SCAN+rVV10": -0.61, "optB88-vdW": -0.88, "RPBE": -0.83}}, {"step": "1/2 Co3Si(s) + Si* → 3/2 CoSi(s)", "times": "2/3", "reaction_energy_eV": {"rev-vdW-DF2": -1.14, "r²SCAN+rVV10": -1.1, "optB88-vdW": -1.06, "RPBE": -1.16}}]}, {"dose": "SiH4", "sum": "SiH4(g) + 14 CHC* → 9/2 C2H4(g) + 19/2 C2* + Si*", "steps": [{"step": "SiH4(g) → SiH4*", "rev-vdW-DF2": [-1.07, 0.0, 5.2, 5.1, 5.1], "r²SCAN+rVV10": [-1.32, 0.0, 5.2, 5.1, 5.1], "optB88-vdW": [-0.95, 0.0, 5.2, 5.1, 5.1], "RPBE": [-0.51, 0.0, 5.2, 5.1, 5.1]}, {"step": "CHC* → C2* + H*", "times": "19/2", "rev-vdW-DF2": [0.45, 0.83, 5.3, 6.6, 7.5], "r²SCAN+rVV10": [0.34, 0.72, 6.4, 7.6, 8.4], "optB88-vdW": [0.58, 1.0, 3.5, 5.1, 6.3], "RPBE": [0.64, 1.08, 2.6, 4.4, 5.7], "bonds_at_the_saddle": "C–H 1.66 Å", "log10_prefactor": 13.9}, {"step": "SiH4* → SiH3* + H*, with no saddle by assumption", "note": "Many starts of SiH4* fell apart as they relaxed on the learned potential PET-MAD, so the simulation lets it split and rejoin with no saddle, beside any path that has one. DFT didn't test that.", "reaction_energy_eV": {"rev-vdW-DF2": -0.36, "r²SCAN+rVV10": -0.41, "optB88-vdW": -0.27, "RPBE": -0.25}}, {"step": "SiH3* → SiH2* + H*", "rev-vdW-DF2": [0.04, 0.2, 11.6, 11.9, 12.1], "r²SCAN+rVV10": [-0.02, 0.16, 12.1, 12.3, 12.5], "optB88-vdW": [0.09, 0.25, 11.1, 11.5, 11.8], "RPBE": [0.06, 0.18, 11.8, 12.1, 12.3], "bonds_at_the_saddle": "Si–H 2.28 Å", "log10_prefactor": 13.7}, {"step": "SiH2* → SiH* + H*", "rev-vdW-DF2": [0.24, 0.24, 11.4, 11.8, 12.0], "r²SCAN+rVV10": [0.4, 0.4, 9.8, 10.5, 11.0], "optB88-vdW": [0.25, 0.25, 11.4, 11.8, 12.0], "RPBE": [0.24, 0.24, 11.3, 11.7, 11.9], "bonds_at_the_saddle": "Si–H 2.51 Å", "log10_prefactor": 13.9}, {"step": "SiH* → Si* + H*", "rev-vdW-DF2": [-0.04, 0.01, 12.9, 12.9, 13.0], "r²SCAN+rVV10": [-0.05, 0.0, 13.0, 13.1, 13.1], "optB88-vdW": [-0.04, 0.03, 12.7, 12.8, 12.8], "RPBE": [-0.05, 0.02, 12.9, 12.9, 13.0], "bonds_at_the_saddle": "Si–H 2.17 Å", "log10_prefactor": 13.1}, {"step": "CHC* + H* → CH2C*", "times": "9/2", "rev-vdW-DF2": [-0.65, 0.19, 10.5, 10.8, 11.0], "r²SCAN+rVV10": [-0.64, 0.22, 10.1, 10.5, 10.8], "optB88-vdW": [-0.62, 0.3, 9.2, 9.8, 10.2], "RPBE": [-0.52, 0.48, 7.3, 8.2, 8.8], "bonds_at_the_saddle": "C–H 1.78 Å", "log10_prefactor": 12.4}, {"step": "CH2C* + H* → CH2CH*", "times": "9/2", "rev-vdW-DF2": [0.42, 8.6, 9.4, 9.9], "r²SCAN+rVV10": [-0.78, 0.42, 8.5, 9.3, 9.9], "optB88-vdW": [-0.82, 0.45, 8.2, 9.1, 9.7], "RPBE": [-0.9, 0.48, 8.0, 8.9, 9.5], "bonds_at_the_saddle": "C–H 1.71 Å", "log10_prefactor": 13.0}, {"step": "CH2CH* + H* → C2H4*", "times": "9/2", "rev-vdW-DF2": [-0.14, 0.92, 2.7, 4.5, 5.8], "r²SCAN+rVV10": [-0.09, 0.96, 2.4, 4.3, 5.6], "optB88-vdW": [-0.16, 0.96, 2.4, 4.3, 5.6], "RPBE": [-0.27, 0.91, 2.9, 4.7, 5.9], "bonds_at_the_saddle": "C–H 1.16 Å", "log10_prefactor": 12.7}, {"step": "C2H4* → C2H4(g)", "times": "9/2", "rev-vdW-DF2": [1.32, 1.32, 2.9, 5.2, 6.8], "r²SCAN+rVV10": [1.47, 1.47, 1.4, 3.9, 5.7], "optB88-vdW": [1.27, 1.27, 3.5, 5.7, 7.2], "RPBE": [0.69, 0.69, 9.6, 10.8, 11.5], "log10_prefactor": 16.8}]}]}, "competing_reactions": {"fastest_steps_of_each_reactant_and_ligand": {"Co(acac)3*": [{"step": "Co(acac)3* → Co(CH3C(O)CHC(CH2)O)(acac)2* + H*", "rev-vdW-DF2": [0.73, 5.4, 6.5, 7.3], "r²SCAN+rVV10": [-1.03, 0.72, 5.5, 6.6, 7.4], "optB88-vdW": [-1.14, 0.82, 4.4, 5.7, 6.6], "RPBE": [-0.15, 1.01, 2.4, 4.1, 5.2], "bonds_at_the_saddle": "C–H 1.65 Å", "log10_prefactor": 12.9}, {"step": "Co(acac)3* → Co(acac)2* + acac*", "values": "as above"}, {"step": "Co(acac)3* + H* → Co(acac)2* + Hacac*", "note": "Its top is the highest of several saddles.", "rev-vdW-DF2": [0.96, 3.6, 5.3, 6.5], "r²SCAN+rVV10": [-1.13, 1.09, 2.2, 4.1, 5.5], "optB88-vdW": [-1.31, 1.02, 2.9, 4.8, 6.0], "RPBE": [-0.98, 1.01, 3.0, 4.8, 6.1], "bonds_at_the_saddle": "Co–O 1.96 Å, O–H 1.29 Å", "log10_prefactor": 13.7}, {"step": "Co(acac)3* → Co(acac)3(g)", "rev-vdW-DF2": [2.16, 2.16, -1.8, 2.3, 5.1], "r²SCAN+rVV10": [2.54, 2.54, -5.9, -1.1, 2.2], "optB88-vdW": [2.31, 2.31, -3.4, 0.9, 3.9], "RPBE": [-0.79, 0.0, 13.0, 13.1, 13.1], "log10_prefactor": 21.3}], "SiH4*": [{"step": "SiH4* → SiH3* + H*", "rev-vdW-DF2": [-0.36, 0.09, 12.0, 12.1, 12.2], "r²SCAN+rVV10": [-0.41, 0.17, 11.1, 11.4, 11.6], "optB88-vdW": [-0.27, 0.07, 12.2, 12.3, 12.4], "RPBE": [-0.25, 0.11, 11.7, 11.9, 12.0], "bonds_at_the_saddle": "Si–H 1.93 Å", "log10_prefactor": 12.9}, {"step": "SiH4* → SiH4(g)", "rev-vdW-DF2": [1.07, 1.07, 4.8, 6.7, 8.0], "r²SCAN+rVV10": [1.32, 1.32, 2.1, 4.5, 6.1], "optB88-vdW": [0.95, 0.95, 6.0, 7.7, 8.9], "RPBE": [0.51, 0.51, 10.7, 11.6, 12.1], "log10_prefactor": 16.1}], "acac*": [{"step": "acac* → CH3C(O)CHC(CH2)O* + H*", "values": "as above"}, {"step": "acac* → CH3CCHC(CH3)O* + O*", "rev-vdW-DF2": [-0.05, 0.83, 3.6, 5.1, 6.2], "r²SCAN+rVV10": [-0.11, 0.86, 3.3, 4.8, 5.9], "optB88-vdW": [-0.04, 0.85, 3.4, 4.9, 6.0], "RPBE": [0.26, 1.07, 1.1, 3.0, 4.4], "bonds_at_the_saddle": "C–O 2.10 Å", "log10_prefactor": 12.4}]}, "the_precursor_alone": {"about": "One dose and purge of the precursor on the clean face at 400 °C, in rev-vdW-DF2's simulation.", "gases_given_off_less_taken_up_per_nm2": {"H2(g)": 8.1, "CO(g)": 1.3, "CO2(g)": 1.1, "Co(acac)3(g)": -0.78, "H2O(g)": 0.068, "C2H2(g)": 0.0086}, "left_on_each_nm2": {"C2*": 4.6, "O*": 1.0}, "one_of_its_routes": "CoSi(s) + Co(acac)3(g) → Co2Si(s) + 3 CO2(g) + 21/2 H2(g) + 6 C2*", "steps": [{"step": "Co(acac)3(g) → Co(acac)3*", "values": "as above"}, {"step": "Co(acac)3* → Co(acac)2* + acac*", "values": "as above"}, {"step": "Co(acac)2* → Co(acac)* + acac*", "values": "as above"}, {"step": "Co(acac)* → Co(CH3C(O)CHC(CH2)O)* + H*", "values": "as above"}, {"step": "Co(CH3C(O)CHC(CH2)O)* → Co* + CH3C(O)CHC(CH2)O*", "values": "as above"}, {"step": "acac* → CH3C(O)CHC(CH2)O* + H*", "times": "2", "values": "as above"}, {"step": "CH3C(O)CHC(CH2)O* → CH3CCHC(CH2)O* + O*", "times": "3", "values": "as above"}, {"step": "CH3CCHC(CH2)O* → CH3CCHCCH2* + O*", "times": "3", "values": "as above"}, {"step": "CH3CCHCCH2* → CH3CCHCCH* + H*", "times": "3", "values": "as above"}, {"step": "CH3CCHCCH* → CH2CCHCCH* + H*", "times": "3", "values": "as above"}, {"step": "CH2CCHCCH* → CH2CCHC* + CH*", "times": "3", "values": "as above"}, {"step": "CH2CCHC* → CH2CCC* + H*", "times": "3", "values": "as above"}, {"step": "CH2CCC* → CH2C* + C2*", "times": "3", "values": "as above"}, {"step": "CH2C* → CHC* + H*", "times": "3", "values": "as above"}, {"step": "CHC* → C2* + H*", "times": "3", "values": "as above"}, {"step": "CH* + O* → HCO*", "times": "3", "values": "as above"}, {"step": "HCO* → CO* + H*", "times": "3", "values": "as above"}, {"step": "CO* + O* → CO2*", "times": "3", "rev-vdW-DF2": [1.19, 1.52, -3.0, -0.2, 1.8], "r²SCAN+rVV10": [1.27, 1.61, -4.0, -1.0, 1.1], "optB88-vdW": [1.26, 1.53, -3.2, -0.3, 1.7], "RPBE": [1.09, 1.42, -1.9, 0.7, 2.5], "bonds_at_the_saddle": "O–C 1.83 Å", "log10_prefactor": 13.2}, {"step": "CO2* → CO2(g)", "times": "3", "rev-vdW-DF2": [0.58, 0.58, 10.1, 11.1, 11.8], "r²SCAN+rVV10": [0.7, 0.7, 8.7, 10.0, 10.8], "optB88-vdW": [0.6, 0.6, 9.8, 10.9, 11.6], "RPBE": [-0.02, 0.0, 13.0, 13.1, 13.1], "log10_prefactor": 16.1}, {"step": "2 H* → H2*", "times": "21/2", "values": "as above"}, {"step": "H2* → H2(g)", "times": "21/2", "values": "as above"}, {"step": "Co* → Co(s)", "values": "as above"}, {"step": "2 CoSi(s) → Co2Si(s) + Si*", "reaction_energy_eV": {"rev-vdW-DF2": 0.94, "r²SCAN+rVV10": 0.9, "optB88-vdW": 0.84, "RPBE": 0.96}}, {"step": "Co(s) + Si* → CoSi(s)", "reaction_energy_eV": {"rev-vdW-DF2": -1.09, "r²SCAN+rVV10": -0.94, "optB88-vdW": -1.0, "RPBE": -1.05}}]}, "by_thermodynamics": {"about": "Each reactant's most favourable overall reaction by itself or with the film, whatever its rate, among the calculated solids and this network's gases, by rev-vdW-DF2's free energy at 300 °C.", "Co(acac)3": {"reaction": "7 CoSi(s) + Co(acac)3(g) → 4 Co2Si(s) + 3 SiO2(s) + 39/4 C(s) + 21/4 CH4(g)", "electronic energy, and free energy at 200, 300 and 400 °C with each gas at 1 bar, in eV": {"rev-vdW-DF2": [-14.93, -17.24, -17.64, -18.03], "r²SCAN+rVV10": [-16.03, -18.34, -18.74, -19.12], "optB88-vdW": [-16.03, -18.34, -18.74, -19.13], "RPBE": [-13.02, -15.33, -15.73, -16.12]}, "agreement": "The functionals agree on the sign at 300 °C, where they differ by up to 3.01 eV, or 17% of its mean size."}, "SiH4": {"reaction": "CoSi(s) + SiH4(g) → CoSi2(s) + 2 H2(g)", "electronic energy, and free energy at 200, 300 and 400 °C with each gas at 1 bar, in eV": {"rev-vdW-DF2": [-0.4, -0.92, -1.02, -1.12], "r²SCAN+rVV10": [-0.43, -0.95, -1.04, -1.14], "optB88-vdW": [-0.32, -0.84, -0.93, -1.04], "RPBE": [-0.15, -0.67, -0.87]}}}, "decomposition_in_the_gas": {"method": "Single points in Gaussian bases in our DFT code, on PBE0-D3(BJ) structures, for the single steps that a search with the learned potential OrbMol-v2 found likeliest. Saddles have transition-state theory's rates, and bonds that break without one a ceiling, from rejoining at every collision. The rates are for 10 Pa of the vapour in 100 Pa of N2, and are forward ones alone, so less is lost where the products rejoin. Surfaces, chains and routes of several steps aren't counted, and can be far faster. Against 5 measured rates of silanes' and aluminium alkyls' eliminations at high pressure, the rates were off by a mean factor of 18.1 in ωB97M-V, 19.8 in PBE0-D3(BJ) and 86.0 in r²SCAN-D4. As free-energy barriers, in ωB97M-V, 8 differences between them of over 0.2 eV (0.68 on average) were 29% off, and 100% had the right sign. So ωB97M-V missed our pass mark (tenfold, with differences under 50% off and 85% right in sign). No transition metal's rate was checked, nor the slowing at low pressure. These rates aren't in the simulation.", "Co(acac)3": {"fastest_at_400_°C": "Co(acac)3 → Co(acac)2 + acac", "doubts": ["Some of these results are doubtful; see the notes after them."], "log10 of a ceiling on the calculated channels' forward rate per second at 200, 300 and 400 °C": {"ωB97M-V": [3.7, 6.5, 6.8], "PBE0-D3(BJ)": [6.1, 6.8, 6.8], "r²SCAN-D4": [-4.1, 0.7, 4.1], "ωB97M(2)": [-4.9, 0.1, 3.5]}, "notes_on_the_results": {"doubts": ["The fastest channel, Co(acac)3 → Co(acac)2 + acac, needs a change of spin, so its real rate may be lower by many powers of ten."]}}, "SiH4": {"fastest_at_400_°C": "SiH4 → SiH2 + H2", "doubts": ["This molecule is one of the check's. At 837 °C and high pressure, ωB97M-V's rate for single molecules is 7.4 times too slow."], "log10 of the calculated channels' forward rate per second at 200, 300 and 400 °C": {"ωB97M-V": [-13.9, -9.4, -6.3], "PBE0-D3(BJ)": [-14.8, -10.2, -6.9], "r²SCAN-D4": [-15.2, -10.5, -7.2], "ωB97M(2)": [-14.9, -10.2, -7.0], "CCSD(T)": [-14.4, -9.8, -6.7]}}}}, "simulated_growth": {"about": "Simulated every 25 °C. Growth is the metal's atoms a nm² in the last cycle, and counts from 0.15. It's unlimited, as in chemical vapour deposition, if it's over 30 or if a dose of the precursor by itself still deposits over a quarter as much after 200 to 1,900 s of it, on the shared steps, which lack any traps or routes that this cycle's add. That deposit may then still be changing, by tenfold or more. What one reactant deposits otherwise is named at about that share, and etching is a net loss of the metal. Such rates assume an endless supply of gas. Self-limited growth needn't be saturated, since the cycle may clear the residues that stop a reactant by itself. A window is where growth is self-limited, the metal's share of the deposit is within 9 at.% of the film's, the precursor doesn't go on depositing with its residues, and no foreign solid is named. One is named only if it's favoured at the end of every dose (in unlimited growth, of the precursor's), among the elements and the incomplete set of compounds, nearly all binary, that were calculated. The face also has to hold over one atom a nm² of each of its foreign elements, even if only in whole ligands, so a solid may be favoured within a window too. Of several, the one that gains most for each of its atoms is named, though another may be more stable. All four functionals put every checked deposition from a halide, a carbonyl or RuO4 too far uphill, by about half of its enthalpy's mean size, so a lack of growth, or etching, may be false even where they agree.", "doubt": "The precursor's carbon has no sink in the model's main runs, so any that stays shuts the face, and limits the growth by assumption. A lack of deposition by the precursor alone, or a window's upper end, is therefore no sign that it's stable. In the other limit, if its carbon can also become graphite with no barrier, which may be too easy, the precursor alone first goes on depositing at 325 °C in rev-vdW-DF2. Only bare C atoms and chains become graphite, so any other fragments can jam the face, and delay that by over 100 K.", "rev-vdW-DF2": {"outcomes": {"50 to 250 °C": "no growth of CoSi, with solid SiO2 favoured", "275 to 650 °C": "no growth of CoSi, with solid SiC favoured"}, "°C": [100, 150, 200, 250, 300, 350, 400], "Co in a cycle": [0, 0, 0, 0, 0, 0, 0], "Si in a cycle": [0.0063, 0, 0, 0, 0, 0, 0], "Co from the precursor alone, with no sink for its carbon": [0, 0, 0, 0, 0, 0, 0.0052], "Co from the precursor alone, if its residues can form solids, and its carbon graphite, with no barrier": [0, 0, 0, 0, 0.067, 0.39, 1.7], "C left in broken ligands by its first dose": [12, 11, 10, 9.9, 10, 8.9, 9.2], "at_400_°C_where_the_cycles_give_no_growth": {"left_on_each_nm2": {"Si*": 16, "C2*": 5.2}, "most_limiting_step": "The face is still slowly filling with C, of which the doses remove less than they bring."}}, "r²SCAN+rVV10": {"outcomes": {"50 to 350 °C": "no growth of CoSi, with solid SiO2 favoured", "375 to 650 °C": "no growth of CoSi, with solid SiC favoured"}, "°C": [100, 150, 200, 250, 300, 350, 400], "Co in a cycle": [0, 0, 0, 0, 0, 0, 0], "Si in a cycle": [0, 0.006, 0, 0, 0, 0, 0], "Co from the precursor alone, with no sink for its carbon": [0, 0, 0, 0, 0, 0, 0], "Co from the precursor alone, if its residues can form solids, and its carbon graphite, with no barrier": [0, 0, 0, 0, 0, 0.032, 0.021], "C left in broken ligands by its first dose": [12, 13, 13, 12, 10, 8.6], "at_400_°C_where_the_cycles_give_no_growth": {"left_on_each_nm2": {"Si*": 16, "C2*": 5.3, "O*": 0.83}, "most_limiting_step": "None was confirmed. Making CHC* → CH* + C* ten times faster both ways raises the growth a few cycles later from 0.00038 to 0.00083, the most of 2 tried that pile up no residue, but that gain fades. Over the last 20 of 200 more cycles the mean growth is 0.00017 with that haste, and 0.00032 without. No other step was followed so long."}}, "optB88-vdW": {"outcomes": {"50 to 325 °C": "no growth of CoSi, with solid SiO2 favoured", "350 to 650 °C": "no growth of CoSi, with solid SiC favoured"}, "°C": [100, 150, 200, 250, 300, 350, 400], "Co in a cycle": [0, 0, 0, 0, 0, 0, 0.0057], "Si in a cycle": [0, 0, 0, 0, 0, 0.0073, 0.011], "Co from the precursor alone, with no sink for its carbon": [0.0091, 0, 0, 0, 0, 0, 0.023], "Co from the precursor alone, if its residues can form solids, and its carbon graphite, with no barrier": [0.0091, 0, 0, 0, 0.03, 0.011, 0], "C left in broken ligands by its first dose": [13, 13, 14, 13, 11, 8.6, 8.5], "at_400_°C_where_the_cycles_give_no_growth": {"left_on_each_nm2": {"Si*": 15, "C2*": 5.1}, "most_limiting_step": "C2H2* → C2H2(g), in the dose and purge of Co(acac)3. Its barrier on the bare face is 1.93 eV. Made ten times faster both ways, it raises the growth a few cycles later from 0.0057 to 0.45, the most of 27 tried that pile up no residue. Over the last 20 of 200 more cycles the mean growth is 0.46 with that haste, and 0.0057 without."}}, "RPBE": {"outcomes": {"50 to 650 °C": "no growth of CoSi"}, "°C": [100, 150, 200, 250, 300, 350, 400], "Co in a cycle": [0, 0, 0, 0, 0, 0, 0], "Si in a cycle": [0, 0, 0, 0, 0, 0, 0], "Co from the precursor alone, with no sink for its carbon": [0, 0, 0, 0, 0, 0, 0], "Co from the precursor alone, if its residues can form solids, and its carbon graphite, with no barrier": [0, 0, 0, 0, 0, 0, 0], "C left in broken ligands by its first dose": [0, 0, 0, 0, 0, 0, 0], "at_400_°C_where_the_cycles_give_no_growth": {"left_on_each_nm2": {"Si*": 15}}}, "rev-vdW-DF2, if every adsorbate crowds every other": {"50 to 75 °C": "no growth of CoSi, with solid SiO2 favoured", "100 to 650 °C": "no growth of CoSi"}}, "one_simulated_cycle": {"about": "Cycle 100 of rev-vdW-DF2's simulation at 400 °C, on each nm². Only the largest amounts are given.", "doses": [{"dose": "Co(acac)3", "gases_given_off_less_taken_up": {}, "left_after_its_purge": {"Si*": 16, "C2*": 5.2}, "change_in_solids": {}}, {"dose": "SiH4", "gases_given_off_less_taken_up": {}, "left_after_its_purge": {"Si*": 16, "C2*": 5.2}, "change_in_solids": {}}]}, "simulated_window_up_to_400_°C": {"rev-vdW-DF2": "none", "r²SCAN+rVV10": "none", "optB88-vdW": "none", "RPBE": "none", "agreement": "No functional has one.", "rev-vdW-DF2, if every adsorbate crowds every other": "none"}}